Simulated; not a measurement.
{"material": "amorphous SiO₂/largely crystalline HfO₂ with an oxide layer of 75% W and 25% Ce", "family": "dipole layers between amorphous silica and largely crystalline hafnia", "design": {"dopant": "W", "codopant": "Ce", "share": 25}, "added_cations_1e14_per_cm2": {"Ce": 1.81, "W": 5.44}, "method": "Learned potentials made this structure. NEP89 quenched the two films, and PET-MAD relaxed them, and then, with every mass set to 25 u, melted the middle of the stack at 5000 K, held it at 3200 K for 4.5 ps, cooled it to 1400 K in 9 ps and then to 100 K, and relaxed it. r²SCAN at 500 eV (PAW, Γ point, dipole correction) then relaxed it for up to 12 steps, towards 0.12 eV/Å. Atoms tagged 0 stayed where the potentials put them, and those tagged 2 moved as one body. The undoped stacks' and crystalline oxides' values were calculated beforehand in the DFT code, with the same PAW files. A threshold shift is the vacuum step of a blank, which is the same stack with a layer of HfO₂, less this stack's.", "check_against_measurements": "This method missed its check: for six elements, differences between mean shifts were 0.32 V off, where 0.25 was allowed and predicting no change gives 0.44. That supports a large change's direction, and not its size. The other quantities are unchecked. No measured shift was compared for Ce. No measured shift was compared for W.", "limits": "There is no silicon channel, gate metal or fixed charge, and the layer was put at the interface by hand. The potentials have no explicit long-range electrostatics. PET-MAD's energies favour large dipoles more than r²SCAN's do, so it probably exaggerates differences between layers. The slab's free faces can set its gap. The melt's height is fixed by an assumed volume for each oxide, which the added thickness mostly repeats.", "note": "This is one small glass. Its step scatters from glass to glass by 0.6 to 1.2 V, depending on the layer, so only the mean of many is a prediction. A state's shares are as the DFT code divides it among the atoms, and another division would give other shares.", "zero_of_the_shifts": "The blank only adds HfO₂ to HfO₂, which should shift nothing, yet its vacuum step lies 0.26 ± 0.05 V from that of the stack with no layer, for an unknown cause. So the zero of these shifts is unsure by about that much, and those from the blank were mostly more negative than the measured ones.", "threshold_shift_of_all_cells_V": {"mean": -0.38, "standard_error": 0.066, "cells": 123, "mean_from_the_stack_with_no_layer": -0.108}, "r2SCAN": {"vacuum_step_hafnia_less_silica_eV": -0.306, "slab_gap_eV": 0.804, "highest_filled_state_shares": {"Si": 0.0, "O": 0.95, "Hf": 0.05, "W": 0.0, "Ce": 0.0}, "lowest_empty_state_shares": {"Si": 0.0, "O": 0.05, "Hf": 0.0, "W": 0.0, "Ce": 0.94}, "threshold_shift_V": -1.222, "largest_force_left_eV_per_angstrom": 0.042, "dopants": {"Ce": {"effective_coordination_number": 5.63, "oxygen_bond_angstrom": 2.256, "share_of_its_oxygens_on_Si": 0.0, "share_of_its_oxygens_on_Hf": 0.58}, "W": {"effective_coordination_number": 4.48, "oxygen_bond_angstrom": 1.827, "share_of_its_oxygens_on_Si": 0.24, "share_of_its_oxygens_on_Hf": 0.24}}, "Si_O_Si_bridges": 45, "oxygens_on_one_Si": 6, "O_O_bonds": 0}, "structure_from_the_learned_potentials": {"cell_angstrom": [10.5, 10.5, 31.0], "elements": "Si O O O O O O O O O Si O Si O O Si Si Si O O O O Si O O O O O Si O O Si O O O Si Si O O O O O O O O Si O Si O O Si Si Si O Si Si Si Si O O Si O O Si O O O Si O O Si O O O Hf Hf Hf O O Hf Hf O O O O Hf O O O Hf O O Hf O O O Hf O O Hf Hf Hf O Hf O O O O Hf O Hf O O O Hf Hf O O O O Hf O Hf O Hf O O O O Hf O O O O O O O Hf O O O O Hf Hf O W O O O O O O O O W O O W W O O O O O W O O O O O O Ce Ce W", "tags": "101111111000101100001001001001001111110001001000101111111000110011000111211211111111222211121212121221211221222221112122212122121222112111211222111111111111111111111111111111", "positions_angstrom": [[6.921, 4.264, 11.786], [1.604, 3.578, 8.897], [9.097, 1.689, 9.721], [10.473, 3.49, 10.986], [7.932, 5.451, 12.177], [8.08, 9.848, 10.282], [6.327, 10.436, 12.307], [6.072, 4.594, 10.428], [4.678, 8.802, 11.008], [5.848, 6.997, 9.26], [1.526, 3.075, 7.364], [8.261, 9.441, 5.632], [9.301, 2.401, 11.139], [1.726, 1.472, 7.298], [10.116, 6.931, 11.986], [1.06, 6.892, 11.233], [8.939, 3.014, 6.279], [4.393, 4.19, 7.306], [9.164, 0.213, 7.756], [5.529, 4.785, 6.247], [4.259, 1.019, 10.702], [5.599, 0.946, 6.461], [9.341, 0.075, 6.138], [8.404, 9.89, 13.23], [7.541, 5.536, 7.817], [2.897, 3.779, 6.7], [4.086, 2.134, 13.082], [0.413, 10.182, 5.876], [8.28, 0.438, 9.076], [2.266, 7.645, 12.043], [4.138, 5.215, 8.538], [7.196, 8.347, 6.265], [1.551, 5.43, 10.86], [7.548, 7.95, 11.922], [0.211, 10.043, 10.632], [0.53, 0.265, 12.057], [1.22, 9.208, 9.668], [4.272, 8.461, 16.725], [1.435, 9.415, 8.116], [3.192, 10.084, 6.228], [8.231, 4.339, 5.575], [9.847, 1.348, 12.249], [5.116, 2.912, 8.001], [6.744, 0.899, 8.791], [8.501, 6.685, 9.902], [7.1, 5.345, 6.257], [7.702, 2.66, 7.302], [7.386, 6.855, 8.761], [2.6, 9.693, 10.25], [7.171, 6.848, 5.577], [1.448, 3.895, 10.457], [5.028, 5.704, 9.82], [3.283, 1.81, 11.734], [7.863, 2.962, 11.61], [4.137, 10.032, 10.054], [8.566, 6.767, 11.519], [7.592, 9.561, 11.807], [1.708, 10.411, 6.86], [7.702, 8.119, 7.794], [9.097, 1.572, 5.487], [5.2, 2.903, 13.925], [4.594, 4.206, 20.312], [4.488, 10.1, 8.457], [6.295, 1.896, 7.599], [0.867, 7.657, 9.821], [1.96, 0.985, 12.122], [5.653, 8.899, 6.282], [4.717, 10.113, 6.848], [10.487, 3.394, 6.79], [2.74, 3.2, 11.131], [3.905, 7.621, 11.863], [4.181, 6.232, 11.075], [4.722, 5.973, 25.513], [4.57, 2.872, 18.042], [2.541, 7.784, 21.397], [6.161, 9.476, 23.986], [0.036, 2.526, 20.227], [3.692, 2.353, 21.581], [7.052, 5.437, 19.359], [7.825, 0.807, 21.353], [10.481, 5.97, 20.167], [6.431, 9.52, 21.923], [9.362, 7.659, 19.913], [6.418, 5.944, 21.82], [2.281, 5.975, 25.462], [0.911, 2.475, 23.981], [9.973, 9.475, 25.513], [5.046, 0.726, 23.695], [3.934, 7.877, 19.658], [2.548, 0.673, 21.378], [1.366, 7.805, 19.698], [10.295, 7.725, 23.698], [5.198, 9.494, 20.325], [5.048, 7.724, 23.7], [1.402, 4.202, 20.011], [10.297, 4.226, 23.697], [7.762, 4.23, 21.266], [2.281, 2.476, 25.454], [6.337, 1.814, 14.376], [8.827, 4.224, 25.09], [6.164, 2.475, 23.991], [5.165, 2.245, 20.102], [9.973, 5.974, 25.513], [7.887, 7.689, 21.37], [3.717, 9.437, 21.73], [5.047, 4.224, 23.699], [2.322, 0.723, 23.499], [7.963, 10.496, 15.663], [0.912, 5.976, 23.987], [2.281, 9.479, 25.46], [3.574, 4.223, 25.087], [7.532, 2.478, 25.469], [7.575, 4.22, 23.506], [6.468, 0.543, 19.856], [2.808, 4.206, 21.44], [5.204, 6.163, 20.09], [7.574, 0.73, 23.506], [9.326, 4.241, 19.704], [7.574, 7.725, 23.505], [4.722, 9.474, 25.51], [3.575, 0.723, 25.084], [0.487, 0.667, 15.796], [6.161, 5.974, 23.989], [8.992, 2.546, 21.604], [3.576, 7.723, 25.088], [7.531, 9.478, 25.46], [6.427, 6.953, 15.516], [2.324, 4.226, 23.5], [1.148, 9.424, 21.803], [8.826, 7.724, 25.089], [9.975, 2.474, 25.51], [10.295, 0.724, 23.695], [10.15, 9.573, 18.036], [6.239, 4.583, 16.981], [4.722, 2.472, 25.513], [8.906, 9.544, 21.491], [3.951, 0.582, 19.809], [10.383, 9.505, 20.065], [7.532, 5.976, 25.462], [6.396, 2.428, 21.844], [1.151, 6.11, 21.814], [2.324, 7.724, 23.504], [0.912, 9.475, 23.985], [8.827, 0.724, 25.089], [0.591, 9.695, 13.29], [4.858, 7.532, 15.242], [5.662, 9.44, 14.749], [5.911, 4.032, 13.023], [2.976, 10.421, 14.78], [7.898, 2.48, 17.32], [3.831, 6.104, 15.746], [0.358, 4.235, 15.368], [6.445, 7.883, 19.961], [1.209, 2.444, 21.884], [7.608, 4.144, 18.047], [4.177, 5.662, 18.209], [1.17, 0.749, 19.923], [4.214, 4.224, 16.979], [0.45, 4.293, 17.065], [9.082, 4.871, 17.218], [1.479, 8.383, 15.966], [2.416, 4.017, 16.988], [4.538, 3.524, 15.257], [0.84, 5.91, 17.935], [6.9, 0.058, 14.232], [4.476, 7.563, 13.377], [0.149, 2.694, 17.913], [7.041, 3.087, 19.57], [9.203, 0.875, 19.697], [8.969, 5.88, 21.598], [3.683, 6.111, 21.527], [9.272, 0.731, 17.375], [2.625, 7.402, 17.757], [1.373, 9.875, 14.979]]}, "structure_after_r2SCAN": {"cell_angstrom": [10.5, 10.5, 31.0], "elements": "Si O O O O O O O O O Si O Si O O Si Si Si O O O O Si O O O O O Si O O Si O O O Si Si O O O O O O O O Si O Si O O Si Si Si O Si Si Si Si O O Si O O Si O O O Si O O Si O O O Hf Hf Hf O O Hf Hf O O O O Hf O O O Hf O O Hf O O O Hf O O Hf Hf Hf O Hf O O O O Hf O Hf O O O Hf Hf O O O O Hf O Hf O Hf O O O O Hf O O O O O O O Hf O O O O Hf Hf O W O O O O O O O O W O O W W O O O O O W O O O O O O Ce Ce W", "tags": "101111111000101100001001001001001111110001001000101111111000110011000111211211111111222211121212121221211221222221112122212122121222112111211222111111111111111111111111111111", "positions_angstrom": [[6.941, 4.261, 11.764], [1.604, 3.578, 8.897], [9.108, 1.66, 9.742], [10.483, 3.486, 10.97], [7.977, 5.425, 12.158], [8.104, 9.766, 10.191], [6.464, 10.494, 12.249], [6.086, 4.604, 10.412], [4.683, 8.834, 10.995], [5.848, 6.997, 9.26], [1.526, 3.075, 7.364], [8.261, 9.441, 5.632], [9.315, 2.399, 11.148], [1.726, 1.472, 7.298], [10.115, 6.972, 11.978], [1.077, 6.914, 11.255], [8.939, 3.014, 6.279], [4.393, 4.19, 7.306], [9.164, 0.213, 7.756], [5.529, 4.785, 6.247], [4.262, 1.049, 10.695], [5.599, 0.946, 6.461], [9.341, 0.075, 6.138], [8.551, 9.769, 13.063], [7.541, 5.536, 7.817], [2.897, 3.779, 6.7], [4.094, 2.155, 13.081], [0.413, 10.182, 5.876], [8.28, 0.438, 9.076], [2.298, 7.651, 12.072], [4.138, 5.215, 8.538], [7.196, 8.347, 6.265], [1.535, 5.448, 10.859], [7.48, 7.894, 11.843], [0.216, 10.051, 10.668], [0.537, 0.284, 12.09], [1.222, 9.237, 9.679], [4.542, 8.461, 16.655], [1.435, 9.415, 8.116], [3.192, 10.084, 6.228], [8.231, 4.339, 5.575], [9.855, 1.374, 12.286], [5.116, 2.912, 8.001], [6.744, 0.899, 8.791], [8.525, 6.662, 9.877], [7.1, 5.345, 6.257], [7.702, 2.66, 7.302], [7.386, 6.855, 8.761], [2.596, 9.743, 10.25], [7.171, 6.848, 5.577], [1.454, 3.912, 10.458], [5.03, 5.706, 9.82], [3.292, 1.844, 11.735], [7.868, 2.955, 11.578], [4.136, 10.063, 10.053], [8.573, 6.754, 11.497], [7.622, 9.498, 11.717], [1.708, 10.411, 6.86], [7.702, 8.119, 7.794], [9.097, 1.572, 5.487], [5.268, 2.874, 13.886], [4.869, 4.323, 20.254], [4.488, 10.1, 8.457], [6.295, 1.896, 7.599], [0.914, 7.68, 9.841], [1.954, 1.035, 12.112], [5.653, 8.899, 6.282], [4.717, 10.113, 6.848], [10.487, 3.394, 6.79], [2.759, 3.233, 11.119], [3.938, 7.643, 11.859], [4.181, 6.252, 11.064], [4.994, 6.09, 25.422], [4.779, 2.939, 18.011], [2.803, 7.898, 21.323], [6.433, 9.593, 23.896], [0.304, 2.65, 20.126], [3.957, 2.466, 21.504], [7.293, 5.564, 19.202], [8.093, 0.93, 21.267], [10.731, 6.085, 20.085], [6.703, 9.628, 21.83], [9.619, 7.782, 19.838], [6.692, 6.053, 21.712], [2.552, 6.092, 25.371], [1.183, 2.592, 23.89], [10.245, 9.591, 25.422], [5.318, 0.842, 23.604], [4.185, 7.993, 19.552], [2.804, 0.792, 21.283], [1.629, 7.91, 19.6], [10.567, 7.842, 23.608], [5.462, 9.611, 20.252], [5.319, 7.84, 23.609], [1.668, 4.327, 19.921], [10.568, 4.342, 23.606], [8.026, 4.332, 21.189], [2.552, 2.592, 25.364], [6.416, 1.785, 14.273], [9.099, 4.34, 24.999], [6.436, 2.591, 23.901], [5.417, 2.36, 20.03], [10.245, 6.091, 25.422], [8.143, 7.804, 21.29], [3.981, 9.547, 21.646], [5.318, 4.34, 23.608], [2.594, 0.839, 23.409], [8.407, 10.783, 15.414], [1.184, 6.092, 23.896], [2.553, 9.595, 25.369], [3.846, 4.339, 24.997], [7.804, 2.594, 25.378], [7.846, 4.337, 23.415], [6.722, 0.663, 19.79], [3.074, 4.322, 21.36], [5.465, 6.273, 19.993], [7.846, 0.847, 23.415], [9.584, 4.358, 19.585], [7.845, 7.841, 23.414], [4.994, 9.59, 25.42], [3.846, 0.84, 24.994], [1.048, 0.685, 15.807], [6.433, 6.09, 23.898], [9.27, 2.664, 21.503], [3.848, 7.84, 24.998], [7.803, 9.595, 25.369], [6.674, 6.908, 15.355], [2.596, 4.343, 23.41], [1.409, 9.542, 21.693], [9.098, 7.841, 24.998], [10.247, 2.59, 25.419], [10.567, 0.841, 23.604], [10.419, 9.66, 17.932], [6.452, 4.603, 16.884], [4.994, 2.589, 25.423], [9.169, 9.668, 21.404], [4.203, 0.692, 19.73], [10.629, 9.63, 19.986], [7.804, 6.092, 25.371], [6.674, 2.552, 21.755], [1.415, 6.234, 21.72], [2.596, 7.841, 23.414], [1.183, 9.592, 23.894], [9.099, 0.841, 24.999], [0.668, 9.721, 13.323], [5.111, 7.53, 15.159], [6.084, 9.414, 14.776], [5.926, 4.04, 12.991], [3.317, 10.192, 14.48], [8.214, 2.566, 17.28], [4.107, 6.1, 15.658], [0.661, 4.388, 15.272], [6.705, 7.996, 19.877], [1.48, 2.561, 21.776], [7.852, 4.244, 17.956], [4.417, 5.757, 18.148], [1.428, 0.868, 19.809], [4.439, 4.285, 16.934], [0.677, 4.44, 16.972], [9.32, 4.966, 17.093], [1.761, 8.353, 15.9], [2.642, 4.149, 16.969], [4.675, 3.482, 15.252], [1.066, 6.046, 17.856], [7.184, 0.099, 14.132], [4.596, 7.617, 13.337], [0.426, 2.817, 17.792], [7.304, 3.207, 19.487], [9.466, 0.979, 19.591], [9.231, 5.986, 21.498], [3.952, 6.237, 21.435], [9.647, 0.864, 17.267], [2.882, 7.498, 17.733], [1.695, 9.832, 14.882]]}, "run_times": ["melt and quench of 2 cells with the learned potential PET-MAD, 64 runs (174 atoms): 2,205 to 5,605 s each on 4 vCPUs (AMD EPYC, Intel Xeon).", "r²SCAN relaxation, 128 runs (174 atoms): 479 to 16,549 s each on 16 vCPUs (AMD EPYC, Intel Xeon).", "HSE06 single point, 4 runs (174 atoms): 662 to 1,140 s each on 16 vCPUs (AMD EPYC, Intel Xeon)."]}